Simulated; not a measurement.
{"formula": "Ni3Pt7", "space_group": "C2/m", "property": "magnetic moments under pressure", "method": {"name": "r²SCAN, from cells of slightly less and more volume with the shape and atoms relaxed, at 0 K", "program": "dft", "known_error": "In our tests of r²SCAN on three strongly magnetic metals, the net moment's fall with pressure was within 12% of the measured one in two of them, but three times too small in YFe₂, and in 29 crystals whose d ln m/d ln V was 1 or more, another meta-GGA found no magnetic order in half, and typically differed by a factor of two in the rest."}, "notes": ["The values leave out spin–orbit coupling.", "The remaining notes are on the crystal's structure and ground state.", "r²SCAN can give a metal moments that are too large, or that the real one lacks, and can choose the wrong order."], "caution": "Some of these results are doubtful; see the notes after them.", "values": {"log_moment_slope_with_log_volume": 0.86, "hydrostatic_bulk_modulus_GPa": 233}, "structure": {"cell": {"a": 13.837, "b": 3.852, "c": 5.409, "beta": 101.96}, "sites": [["Ni", "2a", 0, 0, 0], ["Ni", "4i", 0.2, 0, 0.6044], ["Pt", "2c", 0, 0, 0.5], ["Pt", "4i", 0.2031, 0, 0.1123], ["Pt", "4i", 0.3928, 0, 0.6833], ["Pt", "4i", 0.4038, 0, 0.1889]], "relaxed_in": "r²SCAN", "starting_structure": "a calculated one from the Alexandria database"}, "ground_state": {"method": "r²SCAN", "program": "dft", "energy_above_hull_meV_per_atom": 22, "magnetic_order": "ferromagnetic"}, "notes_on_the_results": {"notes": ["With 2% less and more volume (steps of 0.02 in ln V), and the shape and atoms relaxed, in the same magnetic order, the pressure changes by +4.95 and −4.38 GPa, which is a bulk modulus of 233 GPa. Each 1% of volume changes a by 0.32%, b by 0.30% and c by 0.36%, and the angles too.", "The integral of the spin density's size, which is 0.55 μB per atom, changes by −1.87% when squeezed and by +1.56% when stretched, so d ln m/d ln V is 0.86. The net moment changes by −0.088 and +0.077 μB per formula unit.", "Its elastic constants didn't settle whether the structure is mechanically stable, and these results are for it with its symmetry kept."]}, "run_times": {"this_property": ["r²SCAN relaxation in a fixed cell, 9 runs (10 atoms, 675 k-points, spin-polarised): from 50 s (2 steps) to 84 s (4 steps) on 16 vCPUs (AMD EPYC), summing to 10 min."]}}